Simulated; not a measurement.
{"formula": "CuCoF6", "space_group": "C2/m", "property": "band gap and magnetic moments under pressure", "method": {"name": "r²SCAN+U+rVV10 (U = 2.3 eV on Co), from cells of slightly less and more volume with the shape and atoms relaxed, at 0 K", "program": "dft", "known_error": "In our tests of r²SCAN on nine mostly stiff crystals without moments, the gap's dE/d ln V was on average 1.0 eV from the measured one and its dE/dP 7 meV per GPa, though a soft crystal's error per GPa can be many times that, and those tests say nothing of a magnet's slopes."}, "notes": ["Its molecules, chains or layers are only weakly bound to one another, so the modulus, and any slope per GPa, is rough.", "The remaining notes are on the crystal's structure and ground state.", "r²SCAN+U+rVV10 can choose the wrong magnetic order, or give one to a crystal that really has none."], "caution": "Some of these results are doubtful; see the notes after them.", "structure": {"cell": {"a": 4.755, "b": 8.214, "c": 4.751, "beta": 103.58}, "sites": [["Cu", "2a", 0, 0, 0], ["Co", "2d", 0, 0.5, 0.5], ["F", "4i", 0.2569, 0, 0.7501], ["F", "8j", 0.2589, 0.3502, 0.7534]], "relaxed_in": "r²SCAN+U+rVV10 (U = 2.3 eV on Co)", "starting_structure": "a calculated one from the Alexandria database"}, "values": {"gap_slope_with_pressure_meV_per_GPa": 4.7, "gap_slope_with_log_volume_eV": -0.19, "least_direct_gap_slope_with_log_volume_eV": -0.32, "log_moment_slope_with_log_volume": 0.02, "hydrostatic_bulk_modulus_GPa": 39.8}, "ground_state": {"method": "r²SCAN+U+rVV10", "program": "dft", "energy_above_hull_meV_per_atom": 44, "band_gap_eV": 1.57, "magnetic_order": "antiferromagnetic"}, "notes_on_the_results": {"notes": ["With 2% less and more volume (steps of 0.02 in ln V), and the shape and atoms relaxed, in the same magnetic order, the pressure changes by +0.90 and −0.70 GPa, which is a bulk modulus of 39.8 GPa. Each 1% of volume changes a by 0.08%, b by 0.84% and c by 0.08%, and the angles too.", "The r²SCAN+U+rVV10 gap changes by +4 meV when squeezed and by −3 meV when stretched, so dE/d ln V is −0.19 eV and dE/dP is 4.7 meV per GPa.", "The least direct gap changes by +7 meV when squeezed and by −6 meV when stretched, so its dE/d ln V is −0.32 eV and its dE/dP is 8.0 meV per GPa.", "The integral of the spin density's size, which is 0.71 μB per atom, changes by −0.05% when squeezed and by +0.05% when stretched, so d ln m/d ln V is 0.02.", "A slope of under 1 eV in the volume is within the method's error, so even its sign is unsure.", "The remaining notes are on the crystal's structure and ground state.", "Another structure of this formula, one from Alexandria in space group R-3, lies 19 meV per atom below the crystal.", "The crystal has moments on Cu, which has no U, and in our tests on such compounds the gap in r²SCAN+U+rVV10 was typically a third of HSE06's."]}, "run_times": {"this_property": ["r²SCAN+U+rVV10 relaxation in a fixed cell, 9 runs (16 atoms, 240 k-points, spin-polarised): from 19 s (1 step) to 55 s (4 steps) on 16 vCPUs (AMD EPYC), summing to 6.7 min.", "r²SCAN+U+rVV10 single point with band energies, 3 runs (16 atoms, 240 k-points, spin-polarised): from 30 s (bands at 111 k-points) to 34 s (bands at 96 k-points) on 16 vCPUs (AMD EPYC), summing to 94 s.", "Together these used 2.2 vCPU-hours."]}}